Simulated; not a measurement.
{"formula": "GaV2O5", "space_group": "C2/c", "property": "a calculation that gave no result", "of": {"calculation": "magnetocrystalline anisotropy", "settings": {"functional": "r2SCAN", "self-consistent": false}}, "method": {"name": "magnetocrystalline anisotropy, for the crystal as relaxed in r²SCAN+U (U = 1 eV on V)", "program": "dft"}, "notes": ["The remaining notes are on the crystal's structure and ground state.", "In our tests on oxides, the gap in r²SCAN with a U missed measured ones by 0.5 eV on average, and was about as often too wide as too narrow.", "r²SCAN+U can choose the wrong magnetic order, or give one to a crystal that really has none."], "structure": {"cell": {"a": 7.597, "b": 7.853, "c": 7.428, "beta": 121.1}, "sites": [["Ga", "4e", 0, 0.3705, 0.25], ["V", "4a", 0, 0, 0], ["V", "4c", 0.25, 0.25, 0], ["O", "4e", 0, 0.8911, 0.25], ["O", "8f", 0.0363, 0.2452, 0.0691], ["O", "8f", 0.2189, 0.488, 0.8883]], "relaxed_in": "r²SCAN+U (U = 1 eV on V)", "starting_structure": "a calculated one from the Alexandria database"}, "ground_state": {"method": "r²SCAN+U", "program": "dft", "energy_above_hull_meV_per_atom": 112, "magnetic_order": "antiferromagnetic"}, "notes_on_the_results": {"notes": ["The anisotropy is not settled, since the spins' response to spin–orbit coupling comes out unstable. An unstable response may be the method's fault, or the calculated collinear order may be no minimum.", "The remaining notes are on the crystal's structure and ground state.", "Another structure of this formula, one from the Materials Project in space group P-1, lies 111 meV per atom below the crystal."]}, "run_times": {"this_calculation": ["r²SCAN single point with force-theorem magnetic anisotropy, stopped by an error, 3 runs (16 atoms, 75 k-points, spin-polarised): 42 to 98 s each on 16 vCPUs (AMD EPYC), summing to 3.9 min."]}}